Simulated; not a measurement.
{"formula": "Ag2ScInO4", "space_group": "P-3m1", "property": "orbital make-up of the electronic states", "method": {"name": "r²SCAN, with Löwdin's projections of the states", "program": "our DFT code", "known_error": "In our tests on 61 crystals, our DFT code and VASP agreed within 0.05 eV on a centre and 1 point on a share nine times in ten, but another choice of orbitals often changes a share by 10 to 60% of itself, and typically moves a centre by 0.1 eV, or by 0.3 for an early metal's d and 0.7 for a metal's p."}, "notes": ["Our DFT code projects the states on free atoms' orbitals, made orthogonal by Löwdin's method, and our own script averages over energy, so counts and shares are approximate.", "A shell's centre is the mean energy of the middle 80% of its filled states, over all its element's atoms, and its marks are the means around their 10% and 90% points. Its count includes its share of the bonds, so a formally empty shell has one too.", "What a shell has below the lowest energy that is counted, as in the 2s bands of N, O and F, is left out, so its count can be short.", "Energies are from the valence-band top, and states are counted down to −12 eV, or −17 for In 5s. A shell may have gaps between its marks, so its centre is a mean and needn't be a level. Weight in a distant band can pull a mark far out, and the centre too.", "The shares of the highest filled and the lowest empty state are means over any states that are degenerate with them. Those within 0.3 eV can differ, since a flatter band nearby can outweigh that state.", "The d shell of Sc is wide enough to take in part of the neighbours' states, so its weight in the filled states can be too high.", "These states are calculated without spin–orbit coupling, which would split In 5p.", "The remaining notes are on the crystal's structure and ground state.", "r²SCAN puts Cu's and Ag's filled d levels too high, so such a compound's gap is typically 0.8 to 1.5 eV too narrow, and can close."], "caution": "Some of these results are doubtful; see the notes after them.", "values": {"filled_shells": {"Ag 4d": {"electrons_per_atom": 9.7, "centre_eV": -2.81, "lower_mark_eV": -4.3, "upper_mark_eV": -1.1}, "Sc 3d": {"electrons_per_atom": 1.2, "centre_eV": -3.28, "lower_mark_eV": -4.8, "upper_mark_eV": -1.4}, "In 5s": {"electrons_per_atom": 0.5, "centre_eV": -5.55, "lower_mark_eV": -6.0, "upper_mark_eV": -3.1}, "In 5p": {"electrons_per_atom": 0.7, "centre_eV": -3.84, "lower_mark_eV": -5.6, "upper_mark_eV": -1.8}, "O 2p": {"electrons_per_atom": 5.0, "centre_eV": -3.02, "lower_mark_eV": -5.2, "upper_mark_eV": -1.1}}, "shares_within_0.3_eV_of_the_valence_band_top_percent": {"Ag 4d": 51, "O 2p": 35, "Sc 3d": 2, "the rest": 13}, "shares_within_0.3_eV_of_the_conduction_band_bottom_percent": {"In 5s": 25, "Ag 4d": 15, "O 2p": 10, "Sc 3d": 2, "In 5p": 2, "the rest": 46}, "shares_of_the_highest_filled_state_percent": {"Ag 4d": 51, "O 2p": 36, "the rest": 12}, "shares_of_the_lowest_empty_state_percent": {"In 5s": 27, "Ag 4d": 16, "O 2p": 5, "Sc 3d": 3, "the rest": 49}}, "structure": {"cell": {"a": 3.243, "c": 12.524}, "sites": [["Ag", "2d", "1/3", "2/3", 0.246], ["Sc", "1a", 0, 0, 0], ["In", "1b", 0, 0, 0.5], ["O", "2d", "1/3", "2/3", 0.0805], ["O", "2d", "1/3", "2/3", 0.4126]], "relaxed_in": "r²SCAN", "starting_structure": "a calculated one from the Open Quantum Materials Database"}, "ground_state": {"method": "r²SCAN", "program": "our DFT code", "energy_above_hull_meV_per_atom": 3, "magnetic_order": "none"}, "notes_on_the_results": {"notes": ["The rest of the states lies in shells that aren't named, such as most elements' outer s, or in no orbital, as between the atoms. At the conduction-band bottom it is so large that the named shells are a poor description. Most metals' empty p shells aren't projected on, so their neighbours' counts and shares take in part of that weight."]}, "run_times": {"this_property": ["Our DFT code, r²SCAN single point with density of states (8 atoms, 243 k-points, 2,000-point k-mesh for the density of states): 7 s on 16 vCPUs (AMD EPYC)."]}}